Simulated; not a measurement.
{"formula": "LiHfPd6", "space_group": "P4/mmm", "property": "optical response and colour of a metal", "method": {"name": "r²SCAN", "program": "dft", "known_error": "In our tests on 21 metals, its reflectance near 633 nm missed the measured one by 4 percentage points in the median, but by 19 to 28 in copper, TiN and AuAl₂, and in an earlier test by 38 in VN."}, "notes": ["The spectrum is that of independent particles, without local fields or spin–orbit coupling. The free electrons' damping isn't calculated, but taken as 0.1 eV. The transitions between bands are smeared by 0.1 eV, and their lifetimes, which would smooth peaks and dips, are left out.", "A reflectance is a flat surface's at normal incidence, and the colour is that of its mirror reflection in daylight. They and ε are means over polarisations. The film is free-standing and has that mean ε, and the sunlight is AM1.5G. The sphere is far smaller than the wavelength, and a value for a range is a mean over photon energy. The dip is the lowest clear local minimum from 390 to 750 nm, and its place is only rough.", "The lowest plasmon is taken as the first energy at which ε₁ rises through zero with an ε₂ under 2, or under 5 if that zero is sharp. The strongest peak of energy loss can lie far higher. Over 8 eV ε₁ often grazes zero, so the plasmon can be many eV wide, and another zero could have counted. Its energy hasn't been tested against measurement."], "structure": {"cell": {"a": 5.605, "c": 3.868}, "sites": [["Li", "1a", 0, 0, 0], ["Hf", "1c", 0.5, 0.5, 0], ["Pd", "2f", 0, 0.5, 0], ["Pd", "4k", 0.2485, 0.2485, 0.5]], "relaxed_in": "r²SCAN", "starting_structure": "a calculated one from the Alexandria database"}, "values": {"unscreened_plasma_energy_of_free_electrons_eV": 4.69, "least_unscreened_plasma_energy_over_polarisations_eV": 4.47, "polarisation_of_plasmon_and_onset": "none, as they are those of the mean ε", "lowest_plasmon_eV": 9.31, "interband_onset_eV": null, "reflectance_percent": {"450 nm": 60, "550 nm": 56, "633 nm": 49, "650 nm": 48}, "permittivity_at_633_nm": {"ε1": 9.5, "ε2": 20}, "dip_in_reflectance": {"wavelength_nm": 690, "reflectance_percent": 47}, "interband_ε2": {"0.5 eV": 63, "0.75 eV": 32, "1 eV": 21, "1.25 eV": 16, "1.5 eV": 20, "2 eV": 20, "3 eV": 15, "5 eV": 6.3}, "colour_CIELAB": {"L*": 79, "a*": -4, "b*": -5, "C*": 6}, "sunlight_absorbed_by_an_opaque_piece_percent": 42, "daylight_through_a_10_nm_film_percent": 17, "width_of_hyperbolic_range_eV": 0.0, "absorption_of_a_small_sphere_in_water_um2_per_um3": {"400 to 700 nm": 12, "700 to 1350 nm": 6.7}, "mean_interband_ε2_from_800_to_2500_nm": 27}, "ground_state": {"method": "r²SCAN", "program": "dft", "energy_above_hull_meV_per_atom": 14, "magnetic_order": "none"}, "notes_on_the_results": {"notes": ["The free electrons' plasma energy is 4.69 eV (4.8 across c and 4.5 along c). The mean ε₁ first rises through zero at 1.25 eV, but with an ε₂ of 17 that is too damped to count as a plasmon. The lowest zero that is sharp, or has little loss, is the plasmon at 9.31 eV.", "Up to 8 eV, the mean ε₂ of the transitions between bands has a local peak of 28 at 2.4 eV. It is already over 1 at 0.3 eV, the lowest energy that is looked at, so no onset is given. A clear window, in which it stays under 1 just above the plasmon, is looked for only where the plasmon lies under 5 eV.", "The absorption of a small sphere of it in water has no strong, clear peak between 0.5 and 5 eV, but rises to 85 μm² per μm³ by 5 eV. The sphere's plasmon needs ε₁ near −3.5 and a small ε₂.", "From 3.29 eV to 3.48 eV, ε₁ is negative for one polarisation and positive for another, and that is the widest of several such stretches. But to count as hyperbolic it has to be larger in size than ε₂ in both, and no such range is 0.05 eV wide. Within that stretch it comes nearest at 3.40 eV, where ε is −5.4 + 14i across c and 0.76 + 14i along c."]}, "run_times": {"this_property": ["r²SCAN single point with independent-particle optics (8 atoms, 504 k-points, 252-point k-mesh for the optics, 143 bands, k·p interpolation between the k-points): 2.9 min on 4 vCPUs (Intel Xeon)."]}}